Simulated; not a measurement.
{"property": "XPS core-level shifts at a defect", "host": "germanium", "formula": "Ge", "space_group": "Fd-3m", "defect": "As on a site of Ge next to an interstitial H", "symbol": "As_Ge–H_i(0)", "charge": 0, "series": ["Core-level shifts of As in germanium", "Core-level shifts of the host's atoms around a guest on a site of Ge next to an interstitial H in germanium"], "method": "Every value is calculated by DFT, and not measured, in the plane-wave PAW program VASP 6.6.1. The cell has 216 sites, on the measured lattice (at 298 K, doi:10.1107/S0021889875010965), with one mean-value k-point, a cutoff of 410 eV, a finer grid for the density than usual and the PAW files As_GW, Ge_GW and H. The Ge that gets a hole has Ge_d_GW instead, whose d shell is in the valence, both with the hole and without, but not in the relaxation or the table of atoms. The start is the lowest state of this charge in an earlier search of many sites, shapes and spins, in r²SCAN and HSE06. Its relaxation is in the meta-GGA r²SCAN, as a closed shell. That state's bonds, charges and core levels are used to choose at most three atoms, within 5.5 Å of the defect. On that structure, r²SCAN, the screened hybrid HSE06 and the GGA PBEsol give each one's binding energy as the difference of two total energies (ΔSCF), without and with a whole core hole. Its electron leaves the cell, the valence electrons relax, and the atoms and the other core electrons are held. The hole has no spin, and there is no spin–orbit coupling. Such an energy holds a constant of the PAW file, so only its shift is given, from a reference in the same supercell. Our own code aligns each cell with the perfect one by its far atoms' core levels, and takes out the potential of a charged defect's images, as Kumagai and Oba's point charges (Phys. Rev. B 89, 195205) in the crystal's calculated static permittivity. Bader charges are from critic2, with the smooth valence density summed in the whole density's basins, so they can differ from all-electron ones. The warm-ups start from neutral atoms' density, which in a charged cell draws a harmless warning from VASP's mixer (BRMIX).", "definitions": "A positive shift is to a higher binding energy. It's that between two peaks of one sample, with one Fermi level, in the limit of few defects. A defect that moves the Fermi level also moves all the peaks together, which isn't counted. A charged defect's own potential is counted, with no screening by free carriers or by a nearby defect of the other sign. The initial-state part is from the Kohn–Sham core level in the ground state, and the screening part is the rest, which is negative where the electrons screen the hole better than at the reference. The final state is the one that an SCF with a closed shell reached, and there are no satellites, widths or intensities. Few atoms lie beside a dilute defect, so a shift doesn't show that its peak could be seen. A small v is a vacancy.", "lab_check": "This method missed its lab check, whose mark was a mean miss of 25%. On 36 shifts of a host's atom with one or two known bonds changed, r²SCAN's mean miss was 0.63 eV, or 56% of the measured shifts' mean size (59% in HSE06 and 52% in PBEsol). Of the 34 that were measured at 0.3 eV or more, it gave 33 the right sign and 1 almost no shift, but it gave the smaller shift of Si–H in silicon the wrong sign. All are lines of O, C, Si, Ge or As, so no metal's line was checked, and none was measured at a lone defect in a bulk crystal. They are of the same bond at a surface, at an interface or in a film, where its strain, screening and charge differ. Our shift was too large in 13 of the 14 where our defect was charged (mostly O–H), and too small in 15 of the 22 where it was neutral. On 6 shifts between two forms of a guest, mostly in heavily doped or implanted samples, r²SCAN's mean miss was 2.55 eV (89%), with every sign right. Most of that miss is from two shifts in SiO₂ between forms of opposite charge, which it made about 2.5 times too large.", "known_error": "In our tests in r²SCAN, a cell about twice as large moved 35 shifts at 16 charged defects by a mean 0.02 eV (1.5% of their mean size) and at most 0.08, and 12 shifts at 6 neutral ones by a mean 0.04 eV (6%) and at most 0.15, at a deep defect in silicon. A cutoff of 600 eV with harder PAW files for the light elements moved 20 shifts by a mean 0.01 eV (0.7%). Like atoms' core levels in the perfect cells differ by up to 0.04 eV, and mostly by under 0.01, so a shift of under 0.1 eV means little. Searching 61 defects again, with three times the random moves, found a lower state at 7 of their 183 stable charges (4%).", "notes": ["H has no core level.", "With one k-point, atoms that should be alike beside a deep defect in silicon can differ in their places and shifts, and the most shifted of them is the one given. This host's narrow gap probably gives it the same error.", "This PAW file for As freezes the shallow 3d shell that holds the hole, which can put its shifts off, above all beside O or F. "], "lines": [{"line": "As 3d", "atom": "As1", "which": "the defect's own As", "neighbours_in_r²SCAN": "4 Ge at 2.47 to 3.05 Å", "Bader_charge_in_r²SCAN_e": -0.37, "against": "the line of As_Ge(+1) in the same crystal", "note": "With the hole in the reference the lowest empty level lies only 0.17 eV in PBEsol above the highest filled one, at this k-point. So some charge may have fallen towards that hole, or another final state may lie close by, and this shift is less sure.", "shift_eV": {"r²SCAN": -0.88, "HSE06": -0.88, "PBEsol": -0.79}, "agreement_between_methods": "The three methods agree on the sign. They span 0.09 eV, or 11% of their mean size.", "parts_in_r²SCAN_eV": {"initial_state": -0.93, "screening": 0.05}, "alignment_and_images_included_in_r²SCAN_eV": -0.15, "reference_sites_in_r²SCAN": [{"neighbours": "4 Ge at 2.49 to 2.50 Å", "Bader_charge_e": -0.42}]}, {"line": "Ge 2p", "atom": "Ge3", "which": "the Ge whose bonds the defect changes most, or one of several such, which is on or near a site of its own, 1.6 Å from the nearest part of the defect", "neighbours_in_r²SCAN": "1 H at 1.60 Å, 3 Ge at 2.42 Å and 1 As at 3.05 Å", "Bader_charge_in_r²SCAN_e": 0.27, "against": "the line of Ge in the perfect crystal", "shift_eV": {"r²SCAN": -0.23, "HSE06": -0.23, "PBEsol": -0.23}, "agreement_between_methods": "The three methods agree on the sign. They span 0.00 eV, or 0% of their mean size.", "parts_in_r²SCAN_eV": {"initial_state": -0.3, "screening": 0.07}, "alignment_and_images_included_in_r²SCAN_eV": 0.01, "reference_sites_in_r²SCAN": [{"neighbours": "4 Ge at 2.45 Å", "Bader_charge_e": 0.0}]}, {"line": "Ge 2p", "atom": "Ge4", "which": "of the Ge at and around the defect, the one with the largest positive initial-state shift, which is on or near a site of its own, 2.5 Å from the nearest part of the defect", "neighbours_in_r²SCAN": "3 Ge at 2.44 to 2.46 Å and 1 As at 2.47 Å", "Bader_charge_in_r²SCAN_e": 0.11, "against": "the line of Ge in the perfect crystal", "shift_eV": {"r²SCAN": 0.18, "HSE06": 0.19, "PBEsol": 0.15}, "agreement_between_methods": "The three methods agree on the sign. They span 0.04 eV, or 23% of their mean size.", "parts_in_r²SCAN_eV": {"initial_state": 0.17, "screening": 0.01}, "alignment_and_images_included_in_r²SCAN_eV": 0.01, "reference_sites_in_r²SCAN": [{"neighbours": "4 Ge at 2.45 Å", "Bader_charge_e": 0.0}]}], "structure_in_r²SCAN": {"shape": "One As lies on a 4-fold site of Ge, with 4 Ge at 2.47 to 3.05 Å. One H lies between the sites, with 1 Ge at 1.60 Å. Those two atoms are 4.65 Å apart.", "largest_force_eV_per_Å": 0.03, "triplet_above_the_closed_shell_at_this_structure_and_k_point_eV": 0.7, "references": {"As_Ge(+1)": "One As lies on a 4-fold site of Ge, with 4 Ge at 2.49 to 2.50 Å."}, "primitive_cell_Å": ["0.0000 2.8289 -2.8289", "-2.8285 -2.8288 0.0000", "0.0000 2.8289 2.8289"], "supercell_matrix": [[3, 6, 3], [3, 0, 3], [3, 0, -3]], "nearest_image_Å": 17}, "run_times": ["r²SCAN relaxation in VASP, with core levels and a triplet's single point, 2 runs (216 to 217 atoms): 1,334 to 1,601 s each on 16 vCPUs (AMD EPYC).", "r²SCAN relaxation of the perfect cell in VASP, with core levels (216 atoms): 403 s on 16 vCPUs (AMD EPYC).", "r²SCAN single point in VASP, and its Bader charges in critic2, 3 runs (216 to 217 atoms): 615 to 897 s each on 16 vCPUs (AMD EPYC, Intel Xeon).", "r²SCAN single points without a core hole and with each, in VASP, from a semilocal warm-up, 5 runs (216 to 217 atoms): 598 to 1,318 s each on 16 vCPUs (AMD EPYC).", "HSE06 single point without a core hole, in VASP, from a semilocal warm-up, 6 runs (216 to 217 atoms): 1,335 to 2,616 s each on 16 vCPUs (AMD EPYC, Intel Xeon).", "HSE06 single point with a core hole, in VASP, from a semilocal warm-up, 5 runs (216 to 217 atoms): 1,711 to 2,921 s each on 16 vCPUs (AMD EPYC).", "PBEsol single points without a core hole and with each, in VASP, from a semilocal warm-up, 5 runs (216 to 217 atoms): 350 to 541 s each on 16 vCPUs (AMD EPYC).", "PBEsol single point without a core hole, in VASP, from a semilocal warm-up (216 atoms): 180 s on 16 vCPUs (AMD EPYC)."]}